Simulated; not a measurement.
{"formula": "CsAgSeBr6", "space_group": "P312", "property": "band gap", "method": {"name": "HSE06, without phonons or spin–orbit coupling, but for the values that name the coupling", "program": "dft", "known_error": "In our tests on 80 compounds of Cu or Ag, HSE06 missed the measured gap by 0.35 eV on average, and was usually too narrow."}, "notes": ["HSE06's band edges were sought on its k-mesh, at points where the ground state's bands lie at or near their edges, and where its own levels pointed to a narrower gap. So a place that symmetry doesn't fix is usually taken from those bands, and is only rough.", "The change that spin–orbit coupling makes to the gap is from HSE06 made self-consistent with it.", "Coordinates of k are in the reciprocal axes of the conventional cell."], "structure": {"cell": {"a": 7.053, "c": 7.924}, "sites": [["Cs", "1a", 0, 0, 0], ["Ag", "1d", "1/3", "2/3", 0.5], ["Se", "1f", "2/3", "1/3", 0.5], ["Br", "6l", 0.3766, 0.0261, 0.69]], "relaxed_in": "r²SCAN+rVV10", "starting_structure": "a calculated one from the Alexandria database"}, "values": {"band_gap_eV": 2.6, "gap_type": "direct", "valence_top_at": "near k = (0.33, 0.33, 0.33)", "conduction_bottom_at": "near k = (0.33, 0.33, 0.33)", "least_direct_gap_eV": 2.6, "band_gap_with_spin_orbit_eV": 2.44, "least_direct_gap_with_spin_orbit_eV": 2.44}, "ground_state": {"method": "r²SCAN+rVV10", "program": "dft", "energy_above_hull_meV_per_atom": 101, "band_gap_eV": 1.74, "magnetic_order": "none"}, "notes_on_the_results": {"notes": ["The remaining notes are on the crystal's structure and ground state.", "The crystal's relaxation began in space group C2 with 9 atoms in the primitive cell, and ended within 0.03 Å of the higher symmetry of space group P312."]}, "run_times": {"this_property": ["HSE06 single point with band energies, 2 runs (9 atoms, bands at 6 k-points): 12 s (12 k-points) and 34 s (32 k-points) on 16 vCPUs.", "r²SCAN+SOC single point with band energies (9 atoms, 3×3×3 k-mesh, with a search for the band edges over many further k-points): 7 s on 16 vCPUs (AMD EPYC).", "HSE06+SOC single point with band energies (9 atoms, 12 k-points, bands at 3 k-points): 2.4 min on 16 vCPUs (Intel Xeon).", "r²SCAN single point, 2 runs (9 atoms): 20 s (32 k-points) and 35 s (108 k-points) on 4 vCPUs (Intel Xeon).", "r²SCAN single point with band energies (9 atoms, 32 k-points, bands at 68 k-points): 16 s on 16 vCPUs (Intel Xeon).", "r²SCAN single point with band energies, 2 runs (9 atoms, 32 k-points): 23 s (bands at 30 k-points) and 42 s (bands at 42 k-points) on 4 vCPUs (Intel Xeon).", "Together these used 65 vCPU-minutes."]}}